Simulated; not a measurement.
{"formula": "Mg3MnS4", "space_group": "P-43m", "property": "Bader charges", "method": {"name": "r²SCAN, with Bader's analysis of the density", "program": "our DFT code", "known_error": "In our tests on over 100 crystals, our DFT code's and VASP's mean charges of an element differed by 0.01 e in the median, and by about 0.3 e at most, in perchlorates, where our DFT code's match a calculation with all the electrons."}, "notes": ["A Bader charge is not an oxidation state: in a salt it's usually smaller, and in an alloy it also counts how the atoms share the space.", "Our own script averages the atoms' charges, and gives any maximum of the density on a bond between two like atoms of a non-metal or metalloid to those atoms.", "The remaining notes are on the crystal's structure and ground state.", "r²SCAN can choose the wrong magnetic order, or give one to a crystal that really has none."], "caution": "The crystal's structure or ground state is in some doubt; see the notes after the results.", "values": {"mean_charges_e": {"Mg": 1.68, "Mn": 1.23, "S": -1.57}, "mean_basin_volumes_Å3": {"Mg": 6.3, "Mn": 14.4, "S": 36.6}}, "structure": {"cell": {"a": 5.645}, "sites": [["Mg", "3c", 0, 0.5, 0.5], ["Mn", "1a", 0, 0, 0], ["S", "4e", 0.2484, 0.2484, 0.2484]], "relaxed_in": "r²SCAN", "starting_structure": "a calculated one, made by putting other elements into a structure from the Materials Project or the Crystallography Open Database and relaxing it with the learned potential PET-OMat"}, "ground_state": {"method": "r²SCAN", "program": "our DFT code", "energy_above_hull_meV_per_atom": 34, "magnetic_order": "antiferromagnetic"}, "notes_on_the_results": {"notes": ["The remaining notes are on the crystal's structure and ground state.", "Another structure of this formula, one from Alexandria in space group P2/c, lies 15 meV per atom below the crystal.", "Without a U, the gap in r²SCAN of a compound with moments on an open d shell can be several times too narrow."]}, "run_times": {"this_property": ["Our DFT code, r²SCAN single point with Bader charges (16 atoms, 128 k-points, spin-polarised): 16 s on 16 vCPUs (AMD EPYC)."]}}